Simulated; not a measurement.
{"formula": "CaFe2(P2O7)2", "space_group": "P-1", "property": "surface energy and band edges", "of": {"face": "(1 1 2)", "termination": "O, with O at 0.25 Å and O at 0.94 Å beneath it as cut"}, "method": {"name": "r²SCAN+U (U = 2.5 eV on Fe) on a slab, with HSE06 for the band edges that are marked so", "program": "dft", "known_error": "Magnets with a gap are untested, and on ten faces of other crystals ionisation energies were on average 0.8 eV too low in r²SCAN and 0.4 eV off in HSE06, and up to 1.7 and 1.1 too low. No slab in those tests had a U."}, "notes": ["The slab was started in the crystal's magnetic order, and no other was tried at the face.", "The band edges are the crystal's own, and leave out the face's states in the gap.", "The moments are sizes, for each element's outermost atoms, however deep those lie. Each is within a sphere whose radius is about 0.4 of its atom's shortest bond, so a change in that bond at the face changes the value by that alone.", "The cut isn't flat, but goes round some atoms.", "The cut breaks 7.1 Fe–O (2.02 to 2.15 Å) and 4.7 Ca–O (2.39 to 2.59 Å) bonds per nm², for the two new faces together.", "With a U, the d or f electrons at a face may have several states, and no other was sought.", "The slab is bare and stoichiometric. A learned potential (PET-OMat) chose its cut and starting positions, from which r²SCAN+U relaxed it, with its middle held. A reconstruction may have been missed.", "The remaining notes are on the crystal's structure and ground state.", "In our tests on oxides, the gap in r²SCAN with a U missed measured ones by 0.5 eV on average, and was about as often too wide as too narrow.", "r²SCAN+U can choose the wrong magnetic order, or give one to a crystal that really has none."], "structure": {"cell": {"a": 4.794, "b": 7.06, "c": 7.817, "alpha": 89.41, "beta": 88.05, "gamma": 72.41}, "sites": [["Ca", "1a", 0, 0, 0], ["Fe", "1b", 0, 0, 0.5], ["Fe", "1e", 0.5, 0.5, 0], ["P", "2i", 0.0408, 0.3802, 0.2452], ["P", "2i", 0.3852, 0.2189, 0.7112], ["O", "2i", 0.0912, 0.2039, 0.3612], ["O", "2i", 0.1014, 0.6604, 0.9191], ["O", "2i", 0.1842, 0.0863, 0.7224], ["O", "2i", 0.1885, 0.438, 0.6615], ["O", "2i", 0.3188, 0.4331, 0.2076], ["O", "2i", 0.385, 0.8276, 0.4295], ["O", "2i", 0.5071, 0.2289, 0.8902]], "relaxed_in": "r²SCAN+U (U = 2.5 eV on Fe)", "starting_structure": "a guess, made by putting other elements into another crystal's structure, and relaxing or resizing it with learned potentials", "slab": {"atoms": 126, "thickness_A": 17.9, "surface_cell": {"a": 7.24, "b": 12.16, "gamma": 73.6}}}, "values": {"surface_energy_J_per_m2": 0.8, "ionisation_energy_eV": 9.11, "electron_affinity_eV": 6.39, "ionisation_energy_hse06_eV": 10.02, "electron_affinity_hse06_eV": 6.22, "gap_at_face_eV": 1.29, "filled_surface_states_above_valence_top_eV": 1.15, "empty_surface_states_below_conduction_bottom_eV": 0.28, "tensile_surface_stress_averaged_over_directions_N_per_m": 1.8, "outer_atoms_move_out_from_slab_middle_A": {"O": 0.46}, "moment_within_spheres_of_topmost_atoms_μB": {"Fe": 3.86}, "their_moment_within_spheres_in_the_crystal_μB": {"Fe": 4.03}}, "ground_state": {"method": "r²SCAN+U", "program": "dft", "energy_above_hull_meV_per_atom": 0, "magnetic_order": "ferrimagnetic"}, "notes_on_the_results": {"notes": ["The remaining notes are on the crystal's structure and ground state.", "Its opposed Fe moments are equal, as in an antiferromagnet, and it counts as ferrimagnetic only because no symmetry relates their sites."]}, "run_times": {"this_property": ["The learned potential PET-OMat, first guess at the structure, which DFT may not use (21 atoms): 10 s on 4 vCPUs (AMD EPYC).", "The learned potential PET-OMat, screening and relaxations of candidate slabs, 4 runs (at most 96 atoms): from 3.2 min (1 face) to 16 min (14 faces) on 16 vCPUs (AMD EPYC), summing to 29 min.", "r²SCAN+U relaxation in a fixed cell, 7 runs (spin-polarised, cell with vacuum): from 1.7 min (63 atoms, 8 k-points, 9 steps) to 3.6 min (84 atoms, 6 k-points, 14 steps) on 16 vCPUs (AMD EPYC), summing to 18 min.", "r²SCAN+U single point, 19 runs (spin-polarised): from 9 s (21 atoms, 54 k-points) to 16 min (84 atoms, 72 k-points, cell with vacuum) on 16 vCPUs (AMD EPYC), summing to 36 min.", "r²SCAN+U single point with band energies, 4 runs (spin-polarised): from 7 s (21 atoms, 30 k-points, bands at 1 k-point) to 4.2 min (126 atoms, 6 k-points, bands at 17 k-points, cell with vacuum) on 16 vCPUs (AMD EPYC), summing to 11 min.", "HSE06 single point with band energies (21 atoms, 30 k-points, bands at 5 k-points, spin-polarised): 43 s on 16 vCPUs (AMD EPYC).", "HSE06 single point, 3 runs (spin-polarised, cell with vacuum): from 2.2 min (84 atoms, 2 k-points) to 3.9 min (84 atoms, 4 k-points) on 16 vCPUs (AMD EPYC), summing to 9.8 min.", "Together these used 28 vCPU-hours.", "These runs were for 5 cuts of its faces together."]}}